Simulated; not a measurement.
{"formula": "Ba3SrFe2O9", "space_group": "P-3m1", "property": "phonon spectrum", "method": {"name": "harmonic phonons by finite displacements in r²SCAN+U", "program": "Our DFT code for the forces and phonopy 4.13 for the interpolation, with our own scripts for the force constants and sums", "known_error": "In our tests of r²SCAN, 11 of 136 crystals with a measured structure had an imaginary mode, and in 7 crystals whose lowest mode was at 20i to 73i cm⁻¹, VASP's lay within 9 cm⁻¹ of it."}, "notes": ["The force constants are from frozen waves at 4 distinct wavevectors, on a superlattice that is at least 11 Å across.", "The LO–TO splitting is from Born charges and ε∞ found by perturbation theory in our DFT code with PBEsol+U, on the crystal as relaxed in PBEsol+U, with a U of 3.5 eV on Fe, so the longitudinal modes and the highest frequency are less sure than the rest.", "The zone's boundary is listed only where a wave doubles the cell.", "The dispersion's lines are in the reciprocal axes of the conventional cell, and run from Γ up to the wave that doubles the primitive cell. A point with * is interpolated, which is least sure for the lowest branches, and can make a real mode imaginary. At ζ = 0 the longitudinal modes have their shift for that direction.", "A negative frequency is an imaginary one.", "The remaining notes are on the crystal's structure and ground state.", "In our tests on oxides, the gap in r²SCAN with a U missed measured ones by 0.5 eV on average, and was about as often too wide as too narrow.", "r²SCAN+U can choose the wrong magnetic order, or give one to a crystal that really has none."], "caution": "Some of these results are doubtful; see the notes after them.", "structure": {"cell": {"a": 5.74, "c": 7.339}, "sites": [["Ba", "1a", 0, 0, 0], ["Ba", "2d", "1/3", "2/3", 0.301], ["Sr", "1b", 0, 0, 0.5], ["Fe", "2d", "1/3", "2/3", 0.8399], ["O", "3e", 0.5, 0, 0], ["O", "6i", 0.1839, 0.8161, 0.7034]], "relaxed_in": "r²SCAN+U (U = 2.5 eV on Fe)", "starting_structure": "a calculated one from the Alexandria database"}, "values": {"has_imaginary_modes": true, "most_imaginary_frequency_cm-1": -163, "most_imaginary_at": "Γ", "highest_frequency_cm-1": 687, "optical_frequencies_at_gamma_cm-1": [-163, -163, 98, 98, 98, 106, 113, 113, 138, 138, 143, 145, 160, 160, 171, 171, 203, 204, 204, 206, 257, 266, 266, 266, 306, 306, 347, 367, 367, 377, 377, 389, 409, 409, 416, 465, 561, 561, 562, 562, 632, 683], "frequencies_at_zone_boundary_cm-1": {"A": [-153, -153, 62, 64, 64, 72, 72, 107, 119, 119, 124, 130, 130, 135, 152, 152, 162, 172, 172, 187, 195, 195, 213, 254, 278, 278, 290, 304, 304, 369, 369, 373, 373, 378, 403, 411, 411, 415, 501, 557, 557, 568, 568, 673, 687], "L": [-136, 51, 79, 92, 95, 95, 96, 99, 106, 125, 127, 135, 159, 163, 174, 176, 185, 193, 197, 222, 226, 232, 242, 244, 264, 284, 294, 322, 324, 335, 341, 341, 365, 401, 401, 410, 414, 435, 447, 559, 560, 586, 612, 630, 664], "M": [-124, 82, 83, 86, 90, 95, 98, 99, 101, 109, 137, 138, 147, 163, 171, 173, 186, 186, 203, 206, 230, 236, 237, 250, 267, 278, 300, 325, 330, 345, 345, 350, 371, 390, 395, 409, 412, 435, 447, 556, 564, 575, 625, 636, 659]}, "dispersion_cm-1": {"(ζ, 0, 0)": {"ζ = 0": [-163, 0, 0, 0, 98, 98, 98, 106, 108, 113, 113, 138, 143, 145, 160, 160, 171, 171, 198, 203, 204, 206, 249, 257, 266, 267, 306, 306, 306, 347, 367, 367, 377, 377, 389, 409, 414, 416, 465, 561, 562, 562, 632, 642, 683], "ζ = 1/4*": [-146, 53, 53, 79, 91, 93, 98, 107, 110, 112, 132, 138, 152, 153, 160, 161, 176, 178, 194, 202, 213, 224, 252, 257, 269, 271, 286, 312, 323, 345, 360, 360, 374, 381, 401, 408, 411, 426, 455, 558, 563, 569, 629, 640, 670], "ζ = 1/2": [-124, 82, 83, 86, 90, 95, 98, 99, 101, 109, 137, 138, 147, 163, 171, 173, 186, 186, 203, 206, 230, 236, 237, 250, 267, 278, 300, 325, 330, 345, 345, 350, 371, 390, 395, 409, 412, 435, 447, 556, 564, 575, 625, 636, 659]}, "(ζ, ζ, 0)": {"ζ = 0": [-163, 0, 0, 0, 98, 98, 98, 106, 108, 113, 113, 138, 143, 145, 160, 160, 171, 171, 198, 203, 204, 206, 249, 257, 266, 267, 306, 306, 306, 347, 367, 367, 377, 377, 389, 409, 414, 416, 465, 561, 562, 562, 632, 642, 683], "ζ = 1/3*": [-119, 82, 82, 87, 87, 95, 102, 109, 109, 109, 132, 132, 140, 172, 172, 191, 197, 199, 199, 211, 211, 233, 252, 254, 254, 301, 309, 309, 316, 316, 368, 368, 371, 392, 392, 403, 415, 439, 439, 556, 556, 581, 628, 628, 658], "ζ = 1/2": [-124, 82, 83, 86, 90, 95, 98, 99, 101, 109, 137, 138, 147, 163, 171, 173, 186, 186, 203, 206, 230, 236, 237, 250, 267, 278, 300, 325, 330, 345, 345, 350, 371, 390, 395, 409, 412, 435, 447, 556, 564, 575, 625, 636, 659]}, "(0, 0, ζ)": {"ζ = 0": [-163, -163, 0, 0, 0, 98, 98, 98, 113, 113, 113, 138, 138, 143, 146, 160, 160, 171, 171, 204, 204, 206, 240, 257, 266, 266, 267, 306, 306, 367, 367, 377, 377, 388, 395, 409, 409, 416, 501, 561, 561, 562, 562, 681, 683], "ζ = 1/4*": [-158, -158, 38, 38, 43, 88, 88, 104, 117, 117, 118, 137, 137, 139, 149, 150, 150, 177, 177, 198, 198, 210, 215, 256, 271, 271, 281, 306, 306, 368, 368, 376, 376, 384, 397, 410, 410, 417, 501, 558, 558, 566, 566, 676, 686], "ζ = 1/2": [-153, -153, 62, 64, 64, 72, 72, 107, 119, 119, 124, 130, 130, 135, 152, 152, 162, 172, 172, 187, 195, 195, 213, 254, 278, 278, 290, 304, 304, 369, 369, 373, 373, 378, 403, 411, 411, 415, 501, 557, 557, 568, 568, 673, 687]}}, "density_of_states": {"bin_width_cm-1": 40, "percent_of_modes": [0, 4, 15, 9, 11, 8, 7, 6, 6, 7, 8, 2, 0, 3, 4, 3, 3, 0], "percent_imaginary": 2.4}, "mean_frequency_cm-1": null, "zero_point_energy_meV_per_atom": null, "vibrational_entropy_J_per_K_mol_atoms": null, "isochoric_heat_capacity_J_per_K_mol_atoms": null}, "ground_state": {"method": "r²SCAN+U", "program": "our DFT code", "energy_above_hull_meV_per_atom": 86, "magnetic_order": "antiferromagnetic"}, "notes_on_the_results": {"notes": ["There are imaginary modes at 4 of the 4 wavevectors that were calculated. The lowest calculated mode is 163i cm⁻¹ at Γ. It has 79% of its kinetic energy on O and 19% on Fe, and moves the atoms mostly perpendicular to c. O moves furthest. So the crystal would distort at 0 K, unless zero-point motion prevents it. Heat can make such a structure stable, which harmonic phonons can't show.", "The optical frequencies at Γ are without the shift of the longitudinal modes, which takes none above the highest.", "The sums over the modes don't count as values, since they need every mode to be real. With every imaginary mode, which is 2.4% of all, taken as a real one of the same size, the sums over the zone give a mean frequency of 279 cm⁻¹, a zero-point energy of 52.0 meV per atom, and at 298 K an entropy of 24.7 and a heat capacity of 20.9 J/(K·mol of atoms). The lowest gap in the spectrum runs from 501 to 555 cm⁻¹.", "The forces are those of its calculated antiferromagnetic order at 0 K."]}, "run_times": {"this_property": ["Our DFT code, r²SCAN+U single point, 53 runs (spin-polarised): from 29 s (30 atoms, 144 k-points) to 4.2 min (60 atoms, 72 k-points) on 16 vCPUs, summing to 92 min.", "Our DFT code, PBEsol+U single point, 6 runs (30 atoms, 36 k-points, spin-polarised): 39 to 69 s each on 4 vCPUs (Intel Xeon), summing to 6.0 min.", "Our DFT code, PBEsol+U single point, 2 runs (30 atoms, spin-polarised): 10 s (144 k-points) and 18 s (192 k-points) on 16 vCPUs.", "Our DFT code, PBEsol+U search for the lowest filling of the orbitals (30 atoms, 9 k-points, spin-polarised, light settings): 41 s on 4 vCPUs (Intel Xeon).", "Our DFT code, PBEsol+U relaxation (30 atoms, 50 k-points, spin-polarised, 7 steps): 12 s on 16 vCPUs (AMD EPYC).", "Our DFT code, PBEsol+U single point with band energies, 3 runs (30 atoms, 144 k-points, spin-polarised): from 14 s (bands at 16 k-points) to 41 s (bands at 58 k-points) on 16 vCPUs (Intel Xeon), summing to 85 s.", "Our DFT code, PBEsol+U DFPT permittivity and Born charges with their ground state (30 atoms, 144 k-points, further k-points of its own for the field's response, spin-polarised): 4.3 min on 16 vCPUs (Intel Xeon).", "phonopy, phonon spectrum and thermal properties from given force constants (15 atoms): 11 s on 4 vCPUs (Intel Xeon).", "phonopy, phonon density of states from given force constants (15 atoms): 5 s on 4 vCPUs (Intel Xeon).", "phonopy, phonon dispersion from given force constants (15 atoms): 2 s on 4 vCPUs (Intel Xeon).", "Together these used 27 vCPU-hours."]}}